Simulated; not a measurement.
{"formula": "Na4PaHf3S8", "space_group": "R-3m", "property": "orbital make-up of the electronic states", "method": {"name": "r²SCAN, with Löwdin's projections of the states", "program": "our DFT code", "known_error": "In our tests on 61 crystals, our DFT code and VASP agreed within 0.05 eV on a centre and 1 point on a share nine times in ten, but another choice of orbitals often changes a share by 10 to 60% of itself, and typically moves a centre by 0.1 eV, or by 0.3 for an early metal's d and 0.7 for a metal's p."}, "notes": ["Our DFT code projects the states on free atoms' orbitals, made orthogonal by Löwdin's method, and our own script averages over energy, so counts and shares are approximate.", "A shell's centre is the mean energy of the middle 80% of its filled states, over all its element's atoms, and its marks are the means around their 10% and 90% points. Its count includes its share of the bonds, so a formally empty shell has one too.", "Energies are from the Fermi level, and states are counted down to −12 eV, or −17 for Pa 6d, Hf 5d and S 3p. A shell may have gaps between its marks, so its centre is a mean and needn't be a level. Weight in a distant band can pull a mark far out, and the centre too.", "In reality the 5f states of Pa are much changed by spin–orbit coupling and by correlation, which are left out, so their figures are only a rough guide.", "Densities of states are of both spins, and are converged to about 5%, except beside narrow peaks and in dips. Those at the Fermi level are averaged over about 0.1 eV, so beside a steep edge they take in its tail.", "The rest of the states lies in shells that aren't named, such as most elements' outer s, or in no orbital, as between the atoms. Most metals' empty p shells aren't projected on, so their neighbours' counts and shares take in part of that weight.", "The d shell of Pa is wide enough to take in part of the neighbours' states, so its weight in the filled states and at the Fermi level can be too high.", "These states are calculated without spin–orbit coupling, which would split Hf 5d.", "The remaining notes are on the crystal's structure and ground state.", "Few compounds of Pa have been made, so a missing competing phase is likelier than usual.", "A partly filled 5f shell has several states in r²SCAN, and a calculation can end in one that is up to 0.1 eV per atom above the lowest, with another gap and another ranking of the magnetic orders. In our tests, r²SCAN's volumes for metals with moments on uranium, plutonium or americium ran from 6% too small to 15% too large.", "The ground state's moments on protactinium are the spins alone, without the orbital moments that spin–orbit coupling brings. The real moments on protactinium, and their order, may be quite different, and in many such metals they vanish.", "DFT can miss strong correlation in the 5f bands of protactinium, so the real states at the Fermi level may be quite different.", "r²SCAN can give a metal moments that are too large, or that the real one lacks, and can choose the wrong order."], "values": {"filled_shells": {"Pa 6d": {"electrons_per_atom": 2.8, "centre_eV": null, "lower_mark_eV": null, "upper_mark_eV": -0.5}, "Pa 5f": {"electrons_per_atom": 1.8, "centre_eV": -1.62, "lower_mark_eV": -4.7, "upper_mark_eV": -0.2}, "Hf 5d": {"electrons_per_atom": 2.9, "centre_eV": null, "lower_mark_eV": null, "upper_mark_eV": -0.3}, "S 3p": {"electrons_per_atom": 4.7, "centre_eV": -4.68, "lower_mark_eV": -6.2, "upper_mark_eV": -3.4}}, "states_at_the_fermi_level_per_eV_per_atom": 0.3, "mean_states_per_eV_per_atom_in_ranges_from_the_fermi_level": {"−1.5 to 0 eV": 0.21, "−0.3 to 0 eV": 0.34, "0 to 0.3 eV": 0.28, "0 to 1.5 eV": 0.73}, "shares_at_the_fermi_level_percent": {"Hf 5d": 52, "Pa 5f": 23, "S 3p": 11, "Pa 6d": 6, "the rest": 8}, "states_at_the_fermi_level_per_eV_per_atom_of_its_element": {"Pa 6d": 0.3, "Pa 5f": 1.11, "Hf 5d": 0.82, "S 3p": 0.067}}, "structure": {"cell": {"a": 7.403, "c": 20.393}, "sites": [["Na", "3a", 0, 0, 0], ["Na", "9e", 0.5, 0, 0], ["Pa", "3b", 0, 0, 0.5], ["Hf", "9d", 0.5, 0, 0.5], ["S", "6c", 0, 0, 0.2396], ["S", "18h", 0.1595, 0.8405, 0.0903]], "relaxed_in": "r²SCAN", "starting_structure": "a calculated one from the Alexandria database"}, "ground_state": {"method": "r²SCAN", "program": "our DFT code", "energy_above_hull_meV_per_atom": 53, "magnetic_order": "antiferromagnetic"}, "notes_on_the_results": {"notes": ["Part of Pa 6d lies far down, among the s bands, which pull its lower mark down to −14.5 eV, and can pull its centre too, which comes out at −5.77 eV, so neither is given as a value.", "Part of Hf 5d lies far down, among the s bands, which pull its lower mark down to −11.3 eV, and can pull its centre too, which comes out at −4.15 eV, so neither is given as a value.", "Within 1.5 eV of the Fermi level the density of states, per eV and atom and averaged over about 0.1 eV, is highest (1.39) at +1.20 eV. It stays above half of that from +0.88 to +1.43 eV. Unaveraged, it is under 0.002, as in a gap or a very light band, from about −2.76 to −0.96 eV."]}, "run_times": {"this_property": ["Our DFT code, r²SCAN single point with density of states (32 atoms, 6×6×6 k-mesh, 11×11×11 k-mesh for the density of states, spin-polarised): 6.8 min on 16 vCPUs (Intel Xeon)."]}}